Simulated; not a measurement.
{"formula": "Zn2OF2", "space_group": "Ibam", "property": "orbital make-up of the electronic states", "method": {"name": "r²SCAN, with Löwdin's projections of the states", "program": "our DFT code", "known_error": "In our tests on 61 crystals, our DFT code and VASP agreed within 0.05 eV on a centre and 1 point on a share nine times in ten, but another choice of orbitals often changes a share by 10 to 60% of itself, and typically moves a centre by 0.1 eV, or by 0.3 for an early metal's d and 0.7 for a metal's p."}, "notes": ["Our DFT code projects the states on free atoms' orbitals, made orthogonal by Löwdin's method, and our own script averages over energy, so counts and shares are approximate.", "A shell's centre is the mean energy of the middle 80% of its filled states, over all its element's atoms, and its marks are the means around their 10% and 90% points. Its count includes its share of the bonds, so a formally empty shell has one too.", "What a shell has below the lowest energy that is counted, as in the 2s bands of N, O and F, is left out, so its count can be short.", "In our tests against measurement (in arXiv:1505.05245 and arXiv:2007.11150), r²SCAN put the d states of Zn and Cd 1.6 to 3.2 eV too high.", "Energies are from the valence-band top, and states are counted down to −12 eV, or −17 for Zn 3d. A shell may have gaps between its marks, so its centre is a mean and needn't be a level. Weight in a distant band can pull a mark far out, and the centre too.", "The shares of the highest filled and the lowest empty state are means over any states that are degenerate with them. Those within 0.3 eV can differ, since a flatter band nearby can outweigh that state.", "The remaining notes are on the crystal's structure and ground state.", "The gap of an oxide of Zn, Cd, In or tetravalent Sn in r²SCAN is often half the real one."], "caution": "Some of these results are doubtful; see the notes after them.", "values": {"filled_shells": {"Zn 3d": {"electrons_per_atom": 9.9, "centre_eV": -4.54, "lower_mark_eV": -6.0, "upper_mark_eV": -2.5}, "O 2p": {"electrons_per_atom": 5.4, "centre_eV": -2.64, "lower_mark_eV": -6.0, "upper_mark_eV": -0.8}, "F 2p": {"electrons_per_atom": 5.8, "centre_eV": -4.39, "lower_mark_eV": -6.4, "upper_mark_eV": -2.4}}, "shares_within_0.3_eV_of_the_valence_band_top_percent": {"O 2p": 71, "Zn 3d": 24, "F 2p": 2, "the rest": 3}, "shares_within_0.3_eV_of_the_conduction_band_bottom_percent": {"O 2p": 2, "F 2p": 2, "Zn 3d": 1, "the rest": 95}, "shares_of_the_highest_filled_state_percent": {"O 2p": 72, "Zn 3d": 23, "F 2p": 3, "the rest": 2}, "shares_of_the_lowest_empty_state_percent": {"F 2p": 1, "Zn 3d": 1, "the rest": 99}}, "structure": {"cell": {"a": 5.126, "b": 8.103, "c": 5.673}, "sites": [["Zn", "8j", 0.2057, 0.104, 0], ["O", "4a", 0, 0, 0.25], ["F", "8j", 0.0707, 0.3395, 0]], "relaxed_in": "r²SCAN", "starting_structure": "a calculated one from the Open Quantum Materials Database"}, "ground_state": {"method": "r²SCAN", "program": "our DFT code", "energy_above_hull_meV_per_atom": 85, "magnetic_order": "none"}, "notes_on_the_results": {"notes": ["The rest of the states lies in shells that aren't named, such as most elements' outer s, or in no orbital, as between the atoms. At the conduction-band bottom it is so large that the named shells are a poor description. Most metals' empty p shells aren't projected on, so their neighbours' counts and shares take in part of that weight."]}, "run_times": {"this_property": ["Our DFT code, r²SCAN single point with density of states (10 atoms, 6×6×6 k-mesh, 13×13×13 k-mesh for the density of states): 11 s on 16 vCPUs (AMD EPYC)."]}}